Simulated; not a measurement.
{"formula": "NaAg2OsCl8", "space_group": "P2/m", "property": "plasma frequency and Fermi velocity", "method": {"name": "r²SCAN+rVV10", "program": "The DFT code and BoltzTraP2 26.3.1", "known_error": "In our tests on 28 metals, its plasma frequencies missed the measured ones by 13% in the median and were mostly too high, most of all in the magnets Fe and FeSn, at 1.7 and 2.6 times the measured."}, "notes": ["BoltzTraP2 interpolated the bands from 298 irreducible k-points. The sums over the Fermi surface are at 300 K, without spin–orbit coupling. The plasma frequency is Drude's, unscreened. All electrons are taken to have one mean free path λ, which isn't calculated. Correlations that make electrons heavier are left out.", "These are the figures of the magnetic order that is given, and can change much with that order.", "The remaining notes are on the crystal's structure and ground state.", "Without a U, r²SCAN+rVV10 can turn an insulating oxide or halide with moments into a metal.", "The magnetic orders were compared without spin–orbit coupling, which is strong on Os, and can change which is lowest.", "r²SCAN+rVV10 can give a metal moments that are too large, or that the real one lacks, and can choose the wrong order."], "caution": "Some of these results are doubtful; see the notes after them.", "structure": {"cell": {"a": 5.972, "b": 7.746, "c": 6.654, "beta": 113.02}, "sites": [["Na", "1a", 0, 0, 0], ["Ag", "2k", 0, 0.2315, 0.5], ["Os", "1b", 0, 0.5, 0], ["Cl", "2m", 0.263, 0, 0.7509], ["Cl", "2n", 0.2068, 0.5, 0.7681], ["Cl", "4o", 0.2604, 0.2905, 0.2185]], "relaxed_in": "r²SCAN+rVV10", "starting_structure": "a calculated one from the Alexandria database"}, "values": {"plasma_frequency_eV": 0.49, "rms_fermi_velocity_1e5_m_per_s": 1.16, "resistivity_times_mean_free_path_1e-16_ohm_m2": 257, "lowest_plasma_frequency_eV": 0.36, "highest_plasma_frequency_eV": 0.58, "resistivity_times_mean_free_path_along_best_axis_1e-16_ohm_m2": 193, "resistivity_times_mean_free_path_along_worst_axis_1e-16_ohm_m2": 418}, "ground_state": {"method": "r²SCAN+rVV10", "program": "dft", "energy_above_hull_meV_per_atom": 40, "magnetic_order": "antiferromagnetic"}, "notes_on_the_results": {"notes": ["The plasma frequency is 0.58 eV at 7° from the normal to the bc plane, 0.49 along b and 0.36 at 7° from c, with a root mean square of 0.49. On their own k-mesh, these sums have 0.16 states per eV and atom at the Fermi level.", "The resistivity times λ is 193 × 10⁻¹⁶ Ω m² at 9° from the normal to the bc plane, 245 along b and 418 at 9° from c, with a harmonic mean of 257.", "In this method it has few carriers, whose number rests on a slight overlap of the bands, so these figures are only rough.", "The remaining notes are on the crystal's structure and ground state.", "Spin–orbit coupling takes the ground state's density of states at the Fermi level from 0.20 to 0.24 per eV per atom."]}, "run_times": {"this_property": ["r²SCAN+rVV10 single point with band energies, 5 runs (24 atoms, 200 k-points, spin-polarised): from 2.1 min (bands at 44 k-points) to 4.3 min (bands at 298 k-points) on 16 vCPUs (Intel Xeon), summing to 14 min.", "BoltzTraP2, band interpolation and Boltzmann transport, 3 runs (24 atoms, 14 bands): from 2 s (120 irreducible k-points) to 3 s (298 irreducible k-points) on 4 vCPUs (AMD EPYC), summing to 8 s.", "Together these used 3.8 vCPU-hours."]}}